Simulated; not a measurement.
{"material": "amorphous Sn₆₈Zn₁₄Hf₁₂Ge₆ oxide", "nominal_atomic_percent": {"Ge": 2.1, "Hf": 4.2, "O": 65.03, "Sn": 23.78, "Zn": 4.9}, "how_its_cells_were_made": "The learned potential PET-MAD-S 1.6 cooled 6 melts of about 100 atoms (starting temperature 3300 to 3800 K) at 73 to 83 K/ps, with its pressure corrected to DFT's, to 45% of their starting temperature, and then to 300 K in a few ps. VASP, in r²SCAN+rVV10 without spin, then relaxed each glass's atoms and volume at 0 K. Springs kept the hot anions from pairing. So fast a quench leaves more disorder than a real glass has, and the composition may really crystallise or unmix.", "cell": "Number 4 of 6. One cell's values scatter about the glass's.", "atoms_in_the_cell": {"Ge": 2, "Hf": 4, "O": 65, "Sn": 24, "Zn": 5}, "structure": {"method": "A learned potential's quench, last relaxed in r²SCAN+rVV10 by our DFT code.", "cubic_cell_side_angstrom": 10.806, "positions_angstrom": {"Ge": [[0.91, 4.1, 4.78], [7.36, 3.17, 7.02]], "Hf": [[2.5, 5.6, 6.99], [5.82, 6.32, 6.17], [7.84, 7.11, 3.38], [9.71, 2.01, 8.9]], "O": [[0.51, 5.2, 6.14], [6.91, 4.86, 7.11], [0.81, 2.28, 4.99], [6.57, 8.04, 7.2], [4.85, 7.11, 10.36], [4.09, 9.25, 4.64], [10.43, 0.97, 10.57], [9.93, 3.89, 4.13], [8.92, 1.33, 3.14], [6.24, 1.59, 3.2], [0.59, 1.6, 7.82], [2.5, 2.48, 2.13], [3.24, 5.09, 0.15], [6.14, 1.98, 7.68], [6.96, 5.85, 9.82], [7.65, 5.11, 3.26], [7.38, 2.82, 5.2], [8.3, 9.12, 4.03], [3.36, 4.16, 8.19], [5.77, 9.84, 2.43], [0.14, 8.84, 2.54], [0.08, 3.48, 1.25], [6.1, 7.48, 4.5], [7.77, 1.09, 10.36], [9.84, 8.76, 6.67], [9.22, 0.03, 8.33], [2.65, 4.05, 5.56], [1.47, 5.83, 8.95], [4.71, 9.9, 10.08], [9.68, 6.59, 8.28], [9.08, 2.56, 6.9], [9.72, 0.22, 5.29], [7.96, 3.34, 8.9], [10.26, 8.49, 10.33], [6.41, 10.56, 5.84], [2.08, 2.85, 10.37], [10.43, 3.86, 9.34], [2.43, 0.23, 0.23], [6.11, 7.07, 2.06], [1.05, 9.74, 8.43], [5.25, 1.47, 0.74], [4.05, 1.25, 5.35], [3.53, 6.53, 2.63], [4.05, 9.52, 7.54], [7.73, 3.23, 1.7], [5.36, 4.7, 4.86], [1.66, 7.52, 7.01], [5.29, 3.63, 10.29], [1.61, 4.83, 3.36], [8.35, 7.79, 1.46], [3.6, 0.4, 2.98], [4.51, 6.39, 7.77], [2.34, 8.2, 9.91], [3.68, 6.52, 5.45], [0.69, 0.62, 2.79], [3.5, 1.09, 8.44], [4.7, 3.97, 2.52], [8.62, 10.36, 1.42], [8.24, 6.88, 5.48], [9.83, 6.29, 2.94], [1.16, 6.42, 0.83], [7.29, 8.93, 9.87], [1.65, 10.37, 5.6], [9.49, 5.57, 0.37], [3.47, 8.78, 1.66]], "Sn": [[3.07, 7.1, 0.66], [4.69, 8.06, 3.17], [3.9, 3.12, 0.88], [6.8, 7.41, 0.25], [2.14, 0.95, 4.21], [4.84, 0.56, 7.05], [8.78, 5.16, 9.32], [5.28, 0.08, 4.13], [2.86, 10.1, 9.24], [3.53, 5.02, 3.95], [6.42, 3.6, 3.53], [10.32, 7.43, 1.33], [4.23, 10.56, 1.13], [8.94, 10.09, 10.22], [0.64, 7.71, 8.78], [9.36, 4.44, 2.2], [1.06, 4.64, 10.57], [7.93, 8.91, 6.02], [9.78, 10.27, 3.18], [7.49, 1.24, 1.59], [4.73, 5.25, 9.37], [9.36, 2.15, 4.93], [1.06, 1.6, 1.01], [0.06, 10.56, 6.91]], "Zn": [[2.26, 2.56, 8.33], [2.85, 8.71, 6.02], [6.29, 2.12, 9.68], [5.53, 8.66, 8.71], [9.92, 6.52, 6.29]]}}, "density": {"method": "The volume that VASP's r²SCAN+rVV10 gave after the learned potential's quench.", "known_error": "It was 4% from the measured density (root mean square) in 45 oxide glasses and dense films.", "g_per_cm3": 6.68}, "thermal_conductivity": {"method": "Calculated by the harmonic theory of Allen and Feldman, in r²SCAN+rVV10 without spin, by our plane-wave PAW DFT code. That relaxed the cell's atoms again at its volume, to 0.003 eV/Å, and found its force constants by perturbation theory, at 500 eV and Γ. They were interpolated to 4×4×4 wavevectors, with the long-ranged forces of the Born charges. A mode's diffusivity sums its couplings to the others by the heat flux, and we gave that sum's delta function a Gaussian's standard deviation of 1.1 meV, which is four spacings of the lower half of the modes. The modes have Bose–Einstein statistics, and the structure is frozen at every temperature. Anharmonicity, the long free paths of sound waves, any electrons' heat and a film's interfaces are left out.", "known_error": "It usually reads low, and it failed its check on films. For about 55 bulk oxide glasses at room temperature, it gave a median 0.8 of the measured value, and 0.65 to 1.1 for eight in ten. About a quarter of those were measured as diffusivities, which we multiplied by our own heat capacities. For 19 oxide and nitride films the median was 0.8 too, but that range was 0.5 to 1.6, and it predicted the changes between one laboratory's films no better than assuming none. In–Zn and In–Ga–Zn oxides read 0.45 to 0.75, and no oxide of Hf or Zr could be checked. Other temperatures are nearly unchecked, and the cold values can be much lower still, as Si₃N₄'s was at 100 K.", "at_300_k_w_per_m_k": 0.819, "along_x_y_and_z_at_300_k_w_per_m_k": [0.801, 0.832, 0.824], "by_temperature_w_per_m_k": {"100 K": 0.435, "150 K": 0.585, "200 K": 0.691, "250 K": 0.766, "300 K": 0.819, "400 K": 0.885, "500 K": 0.921, "600 K": 0.942}}, "dielectric_response": {"method": "Perturbation theory in r²SCAN+rVV10 by our DFT code, on a shifted 2×2×2 mesh, with the ions' part from the harmonic modes at Γ. One soft mode can dominate that part in a cell.", "known_error": "These weren't themselves checked against measurements. In 356 oxide cells both constants were a median 2% above those of a method in VASP, whose static constant erred by about 25% against measured oxides. That one was 1.6 to 1.8 times too high for five of nine films with much La or Zr, and only 0.4 to 0.6 of the four highest measured constants, those of Nb₂O₅, SrTa₂O₆, LaLuO₃ and a bismuth borate.", "electronic_dielectric_constant": 4.2, "static_dielectric_constant": 14.7, "mean_born_charges_e": {"Ge": 3.69, "Hf": 4.86, "O": -2.11, "Sn": 4.11, "Zn": 2.3}}, "run_times": ["r²SCAN+rVV10 relaxation, perturbation theory with a field and Allen–Feldman sums in our DFT code (100 atoms): 604 s on 16 vCPUs (AMD EPYC)."]}